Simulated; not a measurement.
{"formula": "HfTi2AuN", "space_group": "P4/mmm", "property": "magnetic ground state among collinear orders", "method": {"name": "r²SCAN", "program": "dft", "known_error": "On metals with no moment on V to Ni or in an f shell in our tests, it told rightly whether a magnet has a net moment or is an antiferromagnet in 4 of 7, gave moments to 7 of 18 that have no magnetic order, and made weak magnets' moments several times too large. Its competing phases and elements may have used any of our builds. Put on one zero, their energies agreed within 0.13 meV per atom in nine of ten, but about one magnetic run in fifty ended in another state."}, "notes": ["The moments are spins alone, and a site's is that within a sphere whose radius is about 0.4 of its atom's shortest bond.", "The values with spin–orbit coupling rest on a further run, with no atom moved and the spins started along c. All the others leave it out.", "r²SCAN can give a metal moments that are too large, or that the real one lacks, and can choose the wrong order."], "caution": "Some of these results are doubtful; see the notes after them.", "values": {"magnetic_order": "antiferromagnetic", "kind_of_order_is_decided_in_this_method": true, "net_moment_μB_per_formula_unit": 0.0, "site_moments_μB": {"Ti": [0.38, -0.38]}, "with_spin_orbit": {"sizes_of_spin_moments_μB": {"Ti": 0.39}}, "without_it_on_the_same_k_points": {"sizes_of_spin_moments_μB": {"Ti": 0.38}}, "list_of_orders": [{"order": "the ground state's order (spins opposed in none of the Ti–Ti pairs at 2.91 Å, none of the bridged Ti–Ti pairs at 4.12 Å and all of the Ti–Ti pairs at 4.41 Å)", "energy_meV_per_magnetic_atom": -5.1}, {"order": "parallel spins", "energy_meV_per_magnetic_atom": 0}, {"order": "spins opposed in 1/4 of the Ti–Ti pairs at 2.91 Å, half of the bridged Ti–Ti pairs at 4.12 Å and all of the Ti–Ti pairs at 4.41 Å", "energy_meV_per_magnetic_atom": 16.8}, {"order": "spins opposed in half of the Ti–Ti pairs at 2.91 Å, all of the bridged Ti–Ti pairs at 4.12 Å and all of the Ti–Ti pairs at 4.41 Å", "energy_meV_per_magnetic_atom": 23}]}, "structure": {"cell": {"a": 4.118, "c": 4.417}, "sites": [["Hf", "1a", 0, 0, 0], ["Ti", "2e", 0, 0.5, 0.5], ["Au", "1c", 0.5, 0.5, 0], ["N", "1b", 0, 0, 0.5]], "relaxed_in": "r²SCAN", "starting_structure": "a calculated one from the Alexandria database"}, "ground_state": {"method": "r²SCAN", "program": "dft", "energy_above_hull_meV_per_atom": 16}, "notes_on_the_results": {"notes": ["By their coarse meshes of k-points, the list's energies can be several meV off.", "Spins are parallel out to 4.12 Å, and opposed in all of the Ti–Ti pairs at 4.42 Å and in all at 5.29 Å. The spins form alternating (001) layers, 4.4 Å apart. The pairs that N bridges at over 140° are Ti–N–Ti at 4.12 Å (180°), all parallel.", "This is the lowest state found from eight collinear starts. The list's distances and energies, per Ti, are from rougher runs with fewer k-points, on the structure relaxed from parallel spins. With the two compared states relaxed and with the full k-points, this state lies 6.6 meV per Ti below parallel spins. The list leaves out further states, from +28 up."]}}